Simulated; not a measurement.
{"formula": "Ba2Sn", "space_group": "Pnma", "property": "surface energy and band edges", "of": {"face": "(1 0 0)", "termination": "Ba, with Ba at 1.17 Å and 2 Sn at 2.03 Å beneath it as cut"}, "method": {"name": "r²SCAN on a slab, with HSE06 for the band edges that are marked so", "program": "dft", "known_error": "In our tests on ten faces, ionisation energies were on average 0.4 eV off in HSE06 and 0.8 in r²SCAN, and up to 1.1 and 1.7 too low (MgO), and seven faces' affinities 0.3 and 0.4 eV off on average, and up to 0.9 and 1.2; the surface energy is untested."}, "notes": ["The cut breaks 9.9 Ba–Sn (3.57 to 3.79 Å) bonds per nm², besides 16.5 Ba–Ba (4.13 to 4.67 Å) contacts, for the two new faces together.", "The slab is bare and stoichiometric. A learned potential (PET-OMat) chose its cut and starting positions, from which r²SCAN relaxed it, with its middle held. A reconstruction may have been missed.", "The values leave out spin–orbit coupling."], "caution": "The crystal's structure or ground state is in some doubt; see the notes after the results.", "structure": {"cell": {"a": 8.816, "b": 5.672, "c": 10.656}, "sites": [["Ba", "4c", 0.0202, 0.25, 0.178], ["Ba", "4c", 0.1533, 0.25, 0.5795], ["Sn", "4c", 0.2491, 0.25, 0.8975]], "relaxed_in": "r²SCAN", "starting_structure": "a calculated one from the Materials Project", "slab": {"atoms": 36, "thickness_A": 26.4, "surface_cell": {"a": 5.67, "b": 10.66, "gamma": 90.0}}}, "values": {"surface_energy_J_per_m2": 0.49, "ionisation_energy_eV": 1.93, "electron_affinity_eV": 1.69, "ionisation_energy_hse06_eV": 2.04, "electron_affinity_hse06_eV": 1.67, "gap_at_face_eV": 0.25, "tensile_surface_stress_averaged_over_directions_N_per_m": 0.9, "outer_atoms_move_out_from_slab_middle_A": {"Ba": -0.4}}, "ground_state": {"method": "r²SCAN", "program": "dft", "energy_above_hull_meV_per_atom": 0, "magnetic_order": "none"}, "notes_on_the_results": {"notes": ["Another cut of this face gives 0.55 J/m².", "The remaining notes are on the crystal's structure and ground state.", "In r²SCAN, a gap as narrow as this crystal's is often half the real one, or less."]}, "run_times": {"this_property": ["The learned potential PET-OMat, first guess at the structure, which DFT may not use (12 atoms): 13 s on 4 vCPUs (AMD EPYC).", "The learned potential PET-OMat, screening and relaxations of candidate slabs, 3 runs (at most 128 atoms): from 41 s (1 face) to 3.0 min (13 faces) on 16 vCPUs, summing to 4.4 min.", "r²SCAN relaxation in a fixed cell, 8 runs (cell with vacuum): from 19 s (12 atoms, 12 k-points, 5 steps) to 47 s (36 atoms, 12 k-points, 5 steps) on 16 vCPUs (AMD EPYC), summing to 4.6 min.", "r²SCAN single point, 8 runs: from 15 s (12 atoms, 60 k-points) to 37 s (12 atoms, 20 k-points, cell with vacuum) on 4 vCPUs (AMD EPYC), summing to 3.4 min.", "r²SCAN single point, 7 runs (cell with vacuum): from 16 s (24 atoms, 15 k-points) to 33 s (24 atoms, 20 k-points) on 16 vCPUs (AMD EPYC), summing to 2.5 min.", "r²SCAN single point with band energies, 4 runs (cell with vacuum): from 46 s (36 atoms, 15 k-points, bands at 18 k-points) to 64 s (24 atoms, 20 k-points, bands at 22 k-points) on 16 vCPUs (AMD EPYC), summing to 3.6 min.", "r²SCAN single point with band energies, 2 runs (12 atoms, bands at 1 k-point): 13 s (45 k-points) and 18 s (54 k-points) on 4 vCPUs (AMD EPYC).", "HSE06 single point with band energies, 2 runs (12 atoms, 45 k-points): 28 s (bands at 3 k-points) and 34 s (bands at 7 k-points) on 32 vCPUs (AMD EPYC).", "HSE06 single point, 4 runs (6 k-points, cell with vacuum): from 28 s (12 atoms) to 79 s (24 atoms) on 16 vCPUs (AMD EPYC), summing to 4.2 min.", "Together these used 6.0 vCPU-hours.", "These runs were for 4 cuts of its faces together."]}}